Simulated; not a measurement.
{"formula": "C13H13ClN2O", "space_group": "P-1", "property": "Bader charges", "method": {"name": "r²SCAN+rVV10, with Bader's analysis of the density", "program": "our DFT code", "known_error": "In our tests on over 100 crystals, our DFT code's and VASP's mean charges of an element differed by 0.01 e in the median, and by about 0.3 e at most, in perchlorates, where our DFT code's match a calculation with all the electrons."}, "notes": ["Sites are numbered by element in the order of the structure's list, and are given only where an element's atoms differ by 0.05 e or more.", "A Bader charge is not an oxidation state: in a salt it's usually smaller, and in an alloy it also counts how the atoms share the space.", "Our own script averages the atoms' charges, and gives any maximum of the density on a bond between two like atoms of a non-metal or metalloid to those atoms.", "The remaining notes are on the crystal's structure and ground state.", "In a crystal of molecules, the gap in r²SCAN+rVV10 was typically 35 to 45% narrower than by G₀W₀ in our tests."], "structure": {"cell": {"a": 7.659, "b": 8.763, "c": 9.653, "alpha": 111.29, "beta": 95.23, "gamma": 106.18}, "sites": [["C", "2i", 0.0096, 0.0656, 0.2953], ["C", "2i", 0.01, 0.316, 0.5781], ["C", "2i", 0.0131, 0.4383, 0.7222], ["C", "2i", 0.0199, 0.9387, 0.158], ["C", "2i", 0.1254, 0.4893, 0.2599], ["C", "2i", 0.1335, 0.731, 0.5483], ["C", "2i", 0.1353, 0.8589, 0.6929], ["C", "2i", 0.1503, 0.1221, 0.4263], ["C", "2i", 0.1633, 0.8726, 0.1517], ["C", "2i", 0.2687, 0.5343, 0.3843], ["C", "2i", 0.2721, 0.6522, 0.5256], ["C", "2i", 0.2963, 0.053, 0.418], ["C", "2i", 0.3025, 0.9305, 0.2824], ["H", "2i", 0.0868, 0.1081, 0.9439], ["H", "2i", 0.1257, 0.4727, 0.8165], ["H", "2i", 0.1263, 0.3963, 0.1493], ["H", "2i", 0.1711, 0.7762, 0.0458], ["H", "2i", 0.2452, 0.2741, 0.6566], ["H", "2i", 0.2839, 0.0085, 0.9129], ["H", "2i", 0.3645, 0.8464, 0.8121], ["H", "2i", 0.3753, 0.4742, 0.3668], ["H", "2i", 0.3827, 0.6841, 0.6205], ["H", "2i", 0.4024, 0.0998, 0.52], ["H", "2i", 0.4131, 0.8749, 0.2749], ["H", "2i", 0.425, 0.3065, 0.8962], ["H", "2i", 0.482, 0.4536, 0.8379], ["O", "2i", 0.426, 0.3275, 0.8034], ["N", "2i", 0.1454, 0.2424, 0.5614], ["N", "2i", 0.2679, 0.9063, 0.8132], ["Cl", "2i", 0.4432, 0.2706, 0.1054]], "relaxed_in": "r²SCAN+rVV10", "starting_structure": "a measured one from the Crystallography Open Database"}, "values": {"mean_charges_e": {"C": 0.11, "H": 0.25, "O": -1.25, "N": -1.35, "Cl": -0.77}, "charges_of_unlike_sites_e": {"C1": 0.01, "C2": 0.48, "C3": -0.01, "C4": -0.04, "C5": -0.02, "C6": 0.02, "C7": 0.61, "C8": 0.48, "C9": -0.01, "C10": -0.01, "C11": -0.04, "C12": -0.02, "C13": -0.02, "H1": 0.07, "H2": 0.07, "H3": 0.07, "H4": 0.06, "H5": 0.54, "H6": 0.48, "H7": 0.48, "H8": 0.08, "H9": 0.08, "H10": 0.07, "H11": 0.1, "H12": 0.6, "H13": 0.6, "N1": -1.39, "N2": -1.32}, "mean_basin_volumes_Å3": {"C": 10.2, "H": 4.8, "O": 19.8, "N": 14.9, "Cl": 33.7}}, "ground_state": {"method": "r²SCAN+rVV10", "program": "our DFT code", "energy_above_hull_meV_per_atom": 134, "magnetic_order": "none"}, "run_times": {"this_property": ["Our DFT code, r²SCAN+rVV10 single point with Bader charges (60 atoms, 80 k-points): 59 s on 16 vCPUs (Intel Xeon)."]}}